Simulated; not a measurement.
{"formula": "RbKHgBr4", "space_group": "P2_1/m", "property": "band gap", "method": {"name": "HSE06, without phonons or spin–orbit coupling, but for the values that name the coupling", "program": "dft", "known_error": "In our tests on 150 semiconductors to which it gave 1 to 4 eV, HSE06 missed the measured gap by 0.3 eV on average, and was up to about 1 eV too narrow in ionic ones."}, "notes": ["The change that spin–orbit coupling makes to the gap is from HSE06 made self-consistent with it.", "In our tests on 16 gaps under 4 eV, HSE06 with the coupling was 0.2 eV narrower than measured on average, and it can be 1 eV narrower in an ionic crystal."], "structure": {"cell": {"a": 7.517, "b": 7.48, "c": 9.217, "beta": 107.66}, "sites": [["Rb", "2e", 0.2387, 0.25, 0.0563], ["K", "2e", 0.2298, 0.25, 0.5598], ["Hg", "2e", 0.7663, 0.25, 0.6844], ["Br", "2e", 0.5646, 0.25, 0.3992], ["Br", "2e", 0.5846, 0.25, 0.8853], ["Br", "4f", 0.0147, 0.5133, 0.7435]], "relaxed_in": "r²SCAN+rVV10", "starting_structure": "a calculated one from the Alexandria database"}, "values": {"band_gap_eV": 3.42, "gap_type": "direct", "valence_top_at": "Γ", "conduction_bottom_at": "Γ", "least_direct_gap_eV": 3.42, "band_gap_with_spin_orbit_eV": 3.35, "least_direct_gap_with_spin_orbit_eV": 3.35}, "ground_state": {"method": "r²SCAN+rVV10", "program": "dft", "energy_above_hull_meV_per_atom": 23, "band_gap_eV": 2.69, "band_gap_with_spin_orbit_eV": 2.63, "magnetic_order": "none"}, "run_times": {"this_property": ["HSE06 single point with band energies (14 atoms, 3×3×3 k-mesh, bands at 5 k-points): 22 s on 16 vCPUs (Intel Xeon).", "HSE06 single point (14 atoms, 12 k-points): 31 s on 16 vCPUs (Intel Xeon).", "HSE06+SOC single point (14 atoms, 12 k-points): 81 s on 16 vCPUs (Intel Xeon).", "Together these used 36 vCPU-minutes."]}}